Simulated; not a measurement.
{"formula": "SrSn2Te3", "space_group": "P-3m1", "property": "dielectric response", "method": {"name": "r²SCAN perturbation theory for the field, and r²SCAN+rVV10 finite displacements for the vibrations, at 0 K", "program": "dft", "known_error": "In our tests against measurements, in r²SCAN, electronic permittivities of main-group and closed-shell compounds were typically 4% too high (65 crystals), and static ones over 40 were from 6 to 130% too high, the largest worst (8, mostly measured at room temperature)."}, "notes": ["In our tests on crystals that have gaps under 1.5 eV and no Pb or Bi, the electronic permittivity was up to 40% off.", "The indices and the reflectance, at normal incidence, hold well below the gap and above the vibrations, and the polarisability is by Clausius and Mossotti's relation. A single permittivity is a mean over directions, and the single index and the reflectance follow from the mean electronic permittivity. The principal indices are listed lowest first, and the birefringence is their spread.", "Tensors have x along a and y in the plane of a and b, and a Born tensor is that of the atom at its site's listed position, with a row for each direction of the field. An element's sites are numbered in the structure's order.", "The listed frequencies are harmonic, at Γ and transverse, with each degenerate set given once. Stability away from Γ wasn't calculated.", "The values leave out spin–orbit coupling.", "The remaining notes are on the crystal's structure and ground state.", "Without spin–orbit coupling, a narrow gap in r²SCAN+rVV10 of a compound of Sb, Te, Hg or Tl can be too wide as well as too narrow.", "With spin–orbit coupling a gap in r²SCAN+rVV10 is usually too narrow, so it needn't be nearer the real one than the gap without."], "caution": "Some of these results are doubtful; see the notes after them.", "values": {"static_permittivity": 121, "electronic_permittivity": 15.1, "ionic_permittivity": 106, "refractive_index": 3.89, "principal_refractive_indices": [3.421, 4.105, 4.105], "birefringence": 0.684, "reflectance_below_the_gap": 0.349, "electronic_polarisability_Å3_per_formula_unit": 40.0, "static_permittivity_tensor": [[167, 0, 0], [0, 167, 0], [0, 0, 28.2]], "electronic_permittivity_tensor": [[16.8, 0, 0], [0, 16.8, 0], [0, 0, 11.7]], "born_charges_e": [{"site": "Sr", "mean": 2.88, "tensor": [[2.13, 0, 0], [0, 2.13, 0], [0, 0, 4.38]]}, {"site": "Sn", "mean": 4.81, "tensor": [[5.73, 0, 0], [0, 5.73, 0], [0, 0, 2.97]]}, {"site": "Te1", "mean": -4.2, "tensor": [[-5.08, 0, 0], [0, -5.08, 0], [0, 0, -2.45]]}, {"site": "Te2", "mean": -4.15, "tensor": [[-4.25, 0, 0], [0, -4.25, 0], [0, 0, -3.94]]}], "infrared_active_frequencies_cm-1": [35, 86, 88, 99, 116, 145], "permittivity_that_each_adds": [93.2, 5.56, 1.51, 3.74, 1.54, 0.24], "other_optical_frequencies_cm-1": [56, 85, 90, 137], "highest_polar_longitudinal_frequency_cm-1": 161}, "structure": {"cell": {"a": 4.564, "c": 11.264}, "sites": [["Sr", "1a", 0, 0, 0], ["Sn", "2d", "1/3", "2/3", 0.3404], ["Te", "1b", 0, 0, 0.5], ["Te", "2d", "1/3", "2/3", 0.8222]], "relaxed_in": "r²SCAN+rVV10", "starting_structure": "a calculated one from the Open Quantum Materials Database"}, "ground_state": {"method": "r²SCAN+rVV10", "program": "dft", "energy_above_hull_meV_per_atom": 48, "magnetic_order": "none"}, "notes_on_the_results": {"notes": ["The least direct gap is only 0.84 eV in r²SCAN+rVV10, whose gaps are usually too narrow, so the electronic permittivity and the figures that grow with it may be too large. In our tests r²SCAN's ε∞ was 7% above measurement in GaAs, but 29% in Cu₂O, whose band edge has d states.", "Of the 106 that the ions add to the mean permittivity, 93.2 comes from the vibration at 35 cm⁻¹ (kinetic energy 64% Sn, 26% Te and 10% Sr). The polar vibrations' mean frequency, weighted by what each adds and taken over inverse squares, is 37 cm⁻¹.", "The lowest optical vibration's kinetic energy is 64% Sn, 26% Te and 10% Sr, and the highest one's 58% Sr, 23% Te and 19% Sn.", "The structure's symmetry forbids piezoelectricity.", "The remaining notes are on the crystal's structure and ground state.", "Another structure of this formula, one from Alexandria in space group Immm, lies 8 meV per atom below the crystal."]}, "run_times": {"this_property": ["r²SCAN+rVV10 finite-difference Γ-point phonons with their ground state, 2 runs (6 atoms): 21 s (144 k-points) and 1.8 min (605 k-points) on 16 vCPUs.", "r²SCAN DFPT permittivity and Born charges with their ground state (6 atoms, 144 k-points, further k-points of its own for the field's response): 65 s on 16 vCPUs (Intel Xeon).", "Together these used 52 vCPU-minutes."]}}